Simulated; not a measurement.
{"formula": "C18H15Cl2NO3", "space_group": "P-1", "property": "refractive index and optical absorption", "method": {"name": "r²SCAN+rVV10 by independent particles, moved to HSE06's gap, without excitons, local fields, phonons or spin–orbit coupling", "program": "dft", "known_error": "In our tests on three crystals of molecules or rare-gas atoms the refractive index was 6 to 9% too high, partly because their relaxed cells are denser than the measured ones."}, "notes": ["Local fields, which are strong in a molecule or a molecular ion, would lower the index most along its bonds, and can halve the birefringence, though they hardly changed a carbonate's.", "The onsets rest on HSE06's gap, which is too narrow in such crystals, and leave out excitons, which lower a real edge and so take back much of that error, or reverse it. In our two tests, that gap lay 0.3 and 0.4 eV above the measured edge of absorption.", "Coordinates of k are in the reciprocal axes of the conventional cell.", "The remaining notes are on the crystal's structure and ground state.", "In a crystal of molecules, the gap in r²SCAN+rVV10 was typically 35 to 45% narrower than by G₀W₀ in our tests."], "structure": {"cell": {"a": 6.816, "b": 9.621, "c": 13.564, "alpha": 91.12, "beta": 104.22, "gamma": 108.23}, "sites": [["C", "2i", 0.003, 0.1115, 0.1779], ["C", "2i", 0.0075, 0.3302, 0.4053], ["C", "2i", 0.0262, 0.1362, 0.7906], ["C", "2i", 0.0235, 0.9782, 0.1496], ["C", "2i", 0.065, 0.866, 0.7357], ["C", "2i", 0.0925, 0.1189, 0.7037], ["C", "2i", 0.0957, 0.7231, 0.7069], ["C", "2i", 0.1074, 0.9838, 0.6767], ["C", "2i", 0.1226, 0.7095, 0.5241], ["C", "2i", 0.2165, 0.4094, 0.4375], ["C", "2i", 0.3346, 0.7872, 0.553], ["C", "2i", 0.3414, 0.739, 0.7337], ["C", "2i", 0.3595, 0.5935, 0.7184], ["C", "2i", 0.386, 0.6203, 0.0737], ["C", "2i", 0.4387, 0.8024, 0.8463], ["C", "2i", 0.4492, 0.8206, 0.4743], ["C", "2i", 0.4552, 0.837, 0.6625], ["C", "2i", 0.4592, 0.751, 0.017], ["H", "2i", 0.0221, 0.6396, 0.752], ["H", "2i", 0.0453, 0.6723, 0.4436], ["H", "2i", 0.0816, 0.9652, 0.084], ["H", "2i", 0.135, 0.2093, 0.6585], ["H", "2i", 0.1535, 0.9717, 0.607], ["H", "2i", 0.213, 0.5667, 0.0457], ["H", "2i", 0.2929, 0.4418, 0.5182], ["H", "2i", 0.3138, 0.4412, 0.384], ["H", "2i", 0.3494, 0.7791, 0.3949], ["H", "2i", 0.3672, 0.1972, 0.9611], ["H", "2i", 0.3869, 0.8348, 0.0268], ["H", "2i", 0.3814, 0.1656, 0.3253], ["H", "2i", 0.4236, 0.657, 0.1548], ["H", "2i", 0.4663, 0.5402, 0.0668], ["H", "2i", 0.4709, 0.9511, 0.6835], ["O", "2i", 0.36, 0.1113, 0.5083], ["O", "2i", 0.3944, 0.6989, 0.9081], ["O", "2i", 0.469, 0.0682, 0.1275], ["N", "2i", 0.3773, 0.481, 0.7001], ["Cl", "2i", -0.0002, 0.6973, 0.1743], ["Cl", "2i", 0.0768, 0.2534, 0.1024]], "relaxed_in": "r²SCAN+rVV10", "starting_structure": "a measured one from the Crystallography Open Database"}, "values": {"refractive_index_at_long_wavelengths": 1.77, "electronic_permittivity": 3.15, "refractive_index_at_589_nm": 1.84, "refractive_index_at_589_nm_by_polarisation": {"at 38° from c": 1.68, "at 30° from b": 1.81, "at 44° from a": 2.01}, "birefringence_at_long_wavelengths": 0.248, "birefringence_at_589_nm": 0.338, "abbe_number": 13, "onset_of_direct_absorption_at_1_per_μm_eV": 3.44, "onset_above_band_gap_eV": 0.17, "onset_of_direct_absorption_at_10_per_μm_eV": 3.44, "direct_absorption_at_589_nm_per_μm": 0, "efficiency_of_an_ideal_solar_cell_0.5_μm_thick_by_direct_absorption_percent": 1.4}, "ground_state": {"method": "r²SCAN+rVV10", "program": "dft", "energy_above_hull_meV_per_atom": 297, "magnetic_order": "none"}, "notes_on_the_results": {"notes": ["Every transition is moved up by 0.80 eV, which makes the least direct gap 3.44 eV, as in HSE06. The band gap in HSE06 is 3.27 eV, and without phonons nothing is absorbed between the two.", "The transition across r²SCAN+rVV10's least direct gap, at the zone-boundary point k = (0.5, 0, 0), is forbidden or nearly so: its Kane energy 2|p|²/m is under 0.01 eV. The first transition at that point whose mean Kane energy is 1 eV or more lies 0.49 eV higher. But absorption is strong just above that gap, so the transition across the least direct gap doesn't describe the edge.", "Some polarisation reaches 1 per μm at 3.44 eV, and each has done so by 5.05 eV. But they don't all reach it at once until 5.25 eV.", "Up to 10 eV, the mean ε₂, smoothed by 0.1 eV, has 5 peaks, of which the lowest in energy and the most prominent are 2.2 at 3.5 eV, 2.0 at 4.0 eV, 3.2 at 5.4 eV and 3.1 at 5.7 eV."]}, "run_times": {"this_property": ["HSE06 single point with band energies (78 atoms, 12 k-points, bands at 7 k-points): 42 s on 32 vCPUs (AMD EPYC).", "r²SCAN+rVV10 single point with independent-particle optics (78 atoms, 24 k-points, 12-point k-mesh for the optics, 317 bands, k·p interpolation between the k-points): 1.9 min on 16 vCPUs (Intel Xeon).", "r²SCAN+rVV10 single point with independent-particle optics (78 atoms, 24 k-points, 1 k-point for the optics, 110 empty bands): 36 s on 16 vCPUs (AMD EPYC).", "Together these used 63 vCPU-minutes."]}}